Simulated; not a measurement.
{"formula": "BiIn2GaI6", "space_group": "R3", "property": "electric field gradients and quadrupole couplings", "method": {"name": "r²SCAN+rVV10", "program": "dft", "known_error": "In our tests on 74 crystals, 83 quadrupole couplings of various elements lay typically 10% from the measured ones, and within 25% four times in five, though small ones can be far off."}, "notes": ["The gradients are for atoms at rest. Vzz is the tensor's principal value of largest size. A coupling is the size of eQVzz/h, for the isotope's tabulated quadrupole moment Q (Stone, IAEA, INDC(NDS)-0833, 2021, and for Bi arXiv:2503.19488). A site's number counts its element's sites in the structure's order. The gradients are calculated with harder PAW data than usual, which can change the gradients at elements other than Bi by about a tenth.", "Spin–orbit coupling is left out, which can move the gradients at and beside Bi, In and I. In our tests it moved some heavy elements' by next to nothing, and Bi's in Bi₂Se₃ by over half.", "The remaining notes are on the crystal's structure and ground state.", "The ground state's two gaps alone don't show whether spin–orbit coupling has inverted the bands.", "Without spin–orbit coupling, the gap in r²SCAN+rVV10 of a compound of Pb, Bi or Po can be far wider than the real one, as it is in PbTe and Bi₂Te₃.", "With spin–orbit coupling a gap in r²SCAN+rVV10 is usually too narrow, unless the bands are inverted, so it needn't be nearer the real one than the gap without."], "values": {"sites": {"Bi": {"Vzz_1e21_V_per_m2": 0.31, "asymmetry": 0.0, "Vzz_axis": "along c", "isotope": "209Bi", "quadrupole_coupling_size_MHz": 3.12, "highest_NQR_line_MHz": 0.52}, "In1": {"Vzz_1e21_V_per_m2": 0.41, "asymmetry": 0.0, "isotope": "115In", "quadrupole_coupling_size_MHz": 7.6, "highest_NQR_line_MHz": 1.27}, "In2": {"Vzz_1e21_V_per_m2": 0.4, "asymmetry": 0.0, "isotope": "115In", "quadrupole_coupling_size_MHz": 7.42, "highest_NQR_line_MHz": 1.24}, "Ga": {"Vzz_1e21_V_per_m2": 0.36, "asymmetry": 0.0, "isotope": "69Ga", "quadrupole_coupling_size_MHz": 1.47, "highest_NQR_line_MHz": 0.737}, "I1": {"Vzz_1e21_V_per_m2": 36.0, "asymmetry": 0.29, "isotope": "127I", "quadrupole_coupling_size_MHz": 600, "highest_NQR_line_MHz": 177}, "I2": {"Vzz_1e21_V_per_m2": 36.5, "asymmetry": 0.3, "isotope": "127I", "quadrupole_coupling_size_MHz": 607, "highest_NQR_line_MHz": 179}}}, "structure": {"cell": {"a": 8.37, "c": 21.096}, "sites": [["Bi", "3a", 0, 0, 0], ["In", "3a", 0, 0, 0.2047], ["In", "3a", 0, 0, 0.6991], ["Ga", "3a", 0, 0, 0.4968], ["I", "9b", 0.0139, 0.6087, 0.7544], ["I", "9b", 0.0689, 0.3312, 0.586]], "relaxed_in": "r²SCAN+rVV10", "starting_structure": "a calculated one from the Alexandria database"}, "ground_state": {"method": "r²SCAN+rVV10", "program": "dft", "energy_above_hull_meV_per_atom": 97, "magnetic_order": "none"}, "notes_on_the_results": {"notes": ["By Löwdin's projections, Bi's p orbital along the axis of Vzz holds 0.77 electrons, and the two across it 0.78 each on average. These counts move charge from anions to cations, so they compare only between sites with like neighbours, and to about 0.03 electron. In our tests an imbalance of under 0.2 electron followed the gradient poorly."]}, "run_times": {"this_property": ["r²SCAN+rVV10 single point with electric field gradients (10 atoms, 98 k-points, 800 eV cutoff): 7.3 min on 4 vCPUs (Intel Xeon).", "r²SCAN+rVV10 single point (10 atoms, 98 k-points): 75 s on 4 vCPUs (Intel Xeon).", "Together these used 34 vCPU-minutes."]}}